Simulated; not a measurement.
{"material": "amorphous SiO₂/largely crystalline HfO₂ with an oxide layer of Yb", "family": "dipole layers between amorphous silica and largely crystalline hafnia", "design": {"dopant": "Yb", "codopant": null, "share": 50}, "added_cations_1e14_per_cm2": {"Yb": 7.26}, "method": "Learned potentials made this structure. NEP89 quenched the two films, and PET-MAD relaxed them, and then, with every mass set to 25 u, melted the middle of the stack at 5000 K, held it at 3200 K for 4.5 ps, cooled it to 1400 K in 9 ps and then to 100 K, and relaxed it. r²SCAN in VASP at 420 eV (PAW, Γ point, dipole correction) then relaxed it for up to 12 steps, towards 0.12 eV/Å. Atoms tagged 0 stayed where the potentials put them, and those tagged 2 moved as one body. A threshold shift is the vacuum step of a blank, which is the same stack with a layer of HfO₂, less this stack's. The learned potential is poor for open 4f shells, so it melted Lu in place of Yb, and only the DFT relaxation tells the two apart. There Yb is trivalent, with its 4f electrons held in the core, so their levels are left out of the gap. Our DFT code has no PAW file of Eu, Gd or Yb with 4f in the core, so VASP calculated these cells. The undoped ones are our DFT code's.", "check_against_measurements": "This method missed its check: for six elements, differences between mean shifts were 0.32 V off, where 0.25 was allowed and predicting no change gives 0.44. That supports a large change's direction, and not its size. The other quantities are unchecked. No measured shift was compared for Yb.", "limits": "There is no silicon channel, gate metal or fixed charge, and the layer was put at the interface by hand. The potentials have no explicit long-range electrostatics. PET-MAD's energies favour large dipoles more than r²SCAN's do, so it probably exaggerates differences between layers. The slab's free faces can set its gap. The melt's height is fixed by an assumed volume for each oxide, which the added thickness mostly repeats.", "note": "This is one small glass. Its step scatters from glass to glass by 0.6 to 1.2 V, depending on the layer, so only the mean of many is a prediction. A state's shares are of its weight inside VASP's PAW spheres, and another division would give other shares.", "zero_of_the_shifts": "The blank only adds HfO₂ to HfO₂, which should shift nothing, yet its vacuum step lies 0.26 ± 0.05 V from that of the stack with no layer, for an unknown cause. So the zero of these shifts is unsure by about that much, and those from the blank were mostly more negative than the measured ones.", "threshold_shift_of_all_cells_V": {"mean": -0.272, "standard_error": 0.088, "cells": 127, "mean_from_the_stack_with_no_layer": -0.004}, "left_out_of_the_mean_because": "the gap was under 0.2 eV", "r2SCAN": {"vacuum_step_hafnia_less_silica_eV": -2.133, "slab_gap_eV": 0.031, "highest_filled_state_shares": {"Si": 0.21, "O": 0.74, "Hf": 0.0, "Yb": 0.05}, "lowest_empty_state_shares": {"Si": 0.0, "O": 0.92, "Hf": 0.06, "Yb": 0.01}, "threshold_shift_V": 0.973, "largest_force_left_eV_per_angstrom": 1.083, "dopants": {"Yb": {"effective_coordination_number": 5.51, "oxygen_bond_angstrom": 2.225, "share_of_its_oxygens_on_Si": 0.56, "share_of_its_oxygens_on_Hf": 0.58}}, "Si_O_Si_bridges": 38, "oxygens_on_one_Si": 18, "O_O_bonds": 0}, "structure_from_the_learned_potentials": {"cell_angstrom": [10.5, 10.5, 29.0], "elements": "Si Si O O Si O Si O Si Si O O O O O O Si O O Si O O Si O O O O O Si O O O O Si O O Si Si O O Si O Si Si O O Si Si O O O O O O Si O O O O O O O Si O O Si O Si Si O O Si O O O O O O Hf O Hf O O O Hf O O O O O O O Hf O O Hf O O O Hf O Hf Hf Hf Hf O Hf O Hf Hf O Hf O O O O O Hf O O Hf Hf O O Hf Hf O O O O O O O O O Hf Hf O O O Hf O Hf Hf O O Yb O O Yb Yb O O Yb O O O Yb O O Yb Yb O Yb", "tags": "01010000111000011101111001001111111001100001110001010110001110011110111022211112211121111122122211112122122121122121211221212111121112221121111211111111111111111111", "positions_angstrom": [[4.026, 0.804, 6.075], [7.636, 2.894, 12.118], [7.85, 9.579, 5.228], [7.362, 6.358, 10.107], [6.425, 9.243, 5.986], [7.815, 1.216, 8.442], [9.622, 6.257, 5.904], [5.628, 2.714, 8.722], [6.381, 7.778, 13.264], [2.728, 2.689, 10.418], [1.228, 5.923, 11.58], [0.784, 2.546, 5.384], [5.471, 4.987, 5.435], [0.204, 5.222, 5.203], [9.85, 6.064, 7.522], [5.261, 7.468, 9.237], [6.51, 1.571, 9.451], [1.988, 10.194, 9.722], [6.724, 6.075, 7.496], [6.122, 6.152, 9.026], [10.349, 4.603, 9.789], [3.818, 3.854, 10.197], [0.453, 4.508, 11.337], [9.876, 7.841, 5.557], [8.093, 5.905, 5.394], [7.3, 8.803, 12.386], [2.8, 4.302, 5.323], [1.184, 4.244, 7.396], [7.842, 5.928, 11.616], [5.62, 0.29, 9.793], [1.527, 6.386, 9.003], [2.259, 2.13, 8.974], [5.492, 2.129, 15.387], [4.888, 4.136, 8.984], [5.167, 6.091, 18.553], [3.598, 0.368, 7.608], [8.024, 10.09, 8.352], [1.546, 7.113, 10.462], [6.659, 6.265, 12.697], [4.524, 2.376, 5.918], [1.084, 0.961, 5.687], [5.212, 10.276, 5.602], [9.383, 9.387, 5.798], [5.568, 3.478, 14.455], [8.757, 1.936, 12.712], [9.661, 3.151, 15.641], [1.238, 4.073, 5.784], [2.177, 0.593, 8.397], [4.113, 4.438, 7.576], [10.39, 4.282, 12.838], [6.049, 7.687, 5.588], [3.027, 7.5, 11.002], [2.629, 0.649, 5.206], [8.138, 9.452, 9.838], [9.683, 1.675, 16.334], [6.734, 9.429, 7.588], [9.28, 9.691, 7.404], [1.032, 0.646, 7.274], [7.042, 2.172, 10.825], [1.471, 3.262, 11.255], [0.501, 8.272, 10.708], [10.432, 10.447, 5.105], [4.257, 4.004, 6.018], [6.51, 3.206, 13.2], [8.124, 4.351, 11.581], [2.022, 0.151, 11.333], [0.569, 0.503, 11.951], [0.467, 5.274, 8.416], [3.297, 8.142, 12.473], [9.141, 6.78, 12.029], [2.8, 9.668, 12.344], [6.55, 6.152, 5.901], [5.353, 9.767, 23.083], [7.819, 8.348, 21.74], [2.803, 9.891, 23.196], [9.219, 6.833, 15.377], [3.014, 1.232, 17.662], [0.021, 1.418, 21.163], [1.78, 2.959, 17.635], [10.326, 9.918, 23.239], [9.655, 1.344, 22.886], [0.326, 1.349, 17.563], [0.066, 8.076, 21.168], [0.914, 5.466, 15.339], [9.422, 4.682, 22.753], [8.677, 2.744, 19.687], [6.229, 4.457, 15.604], [2.779, 6.389, 19.587], [3.386, 9.817, 19.206], [0.023, 4.826, 21.019], [2.914, 6.548, 23.124], [7.843, 4.496, 21.569], [4.673, 0.946, 19.148], [0.418, 3.007, 23.033], [8.288, 6.374, 23.214], [6.574, 9.952, 21.513], [2.151, 9.955, 15.819], [7.828, 9.982, 15.192], [9.886, 6.392, 18.205], [1.73, 9.935, 17.839], [5.382, 1.292, 21.277], [4.049, 7.854, 19.07], [4.058, 8.23, 22.634], [1.748, 3.003, 21.507], [6.279, 9.643, 16.32], [2.57, 8.257, 21.22], [1.459, 9.954, 21.59], [4.931, 8.198, 12.526], [4.11, 1.044, 22.887], [9.548, 1.0, 19.252], [2.482, 8.081, 17.543], [9.48, 8.023, 22.791], [0.228, 6.434, 23.095], [2.417, 3.056, 19.562], [2.648, 4.796, 21.279], [7.605, 8.199, 17.301], [5.635, 1.734, 23.895], [3.956, 4.67, 19.319], [10.222, 9.12, 17.416], [8.505, 2.954, 23.595], [6.784, 6.322, 21.696], [9.011, 4.714, 19.384], [7.893, 0.864, 22.165], [0.816, 10.26, 19.638], [4.177, 4.931, 22.788], [3.423, 8.278, 15.73], [8.578, 9.89, 19.689], [5.216, 4.949, 21.079], [5.18, 7.97, 20.922], [3.334, 3.008, 22.957], [7.954, 4.665, 17.594], [4.146, 6.411, 15.739], [0.116, 4.033, 18.082], [5.406, 6.76, 23.07], [2.588, 1.139, 21.365], [1.541, 6.458, 21.526], [9.784, 5.205, 16.505], [7.972, 6.508, 19.917], [5.866, 4.287, 23.575], [4.095, 3.823, 13.955], [9.433, 8.976, 15.505], [3.188, 4.359, 17.408], [8.875, 8.077, 18.776], [6.695, 2.801, 22.655], [10.108, 0.661, 15.156], [5.688, 0.718, 17.422], [6.64, 2.825, 17.191], [4.984, 8.33, 17.246], [2.017, 2.681, 15.578], [6.074, 8.931, 10.483], [3.554, 1.145, 15.573], [10.252, 8.673, 13.72], [6.353, 7.783, 14.855], [2.91, 4.81, 15.324], [5.232, 2.978, 18.845], [3.08, 1.422, 11.356], [8.399, 1.435, 17.307], [9.43, 9.149, 11.757], [4.646, 9.802, 15.12], [5.977, 10.044, 19.662], [0.073, 2.134, 13.528], [0.16, 6.558, 13.606], [2.609, 7.495, 13.79], [6.13, 6.379, 16.614]]}, "structure_after_r2SCAN": {"cell_angstrom": [10.5, 10.5, 29.0], "elements": "Si Si O O Si O Si O Si Si O O O O O O Si O O Si O O Si O O O O O Si O O O O Si O O Si Si O O Si O Si Si O O Si Si O O O O O O Si O O O O O O O Si O O Si O Si Si O O Si O O O O O O Hf O Hf O O O Hf O O O O O O O Hf O O Hf O O O Hf O Hf Hf Hf Hf O Hf O Hf Hf O Hf O O O O O Hf O O Hf Hf O O Hf Hf O O O O O O O O O Hf Hf O O O Hf O Hf Hf O O Yb O O Yb Yb O O Yb O O O Yb O O Yb Yb O Yb", "tags": "01010000111000011101111001001111111001100001110001010110001110011110111022211112211121111122122211112122122121122121211221212111121112221121111211111111111111111111", "positions_angstrom": [[4.026, 0.804, 6.075], [7.685, 2.796, 12.056], [7.85, 9.579, 5.228], [7.282, 6.399, 10.107], [6.425, 9.243, 5.986], [7.815, 1.216, 8.442], [9.622, 6.257, 5.904], [5.628, 2.714, 8.722], [6.41, 7.726, 13.171], [2.738, 2.662, 10.446], [1.288, 5.872, 11.51], [0.784, 2.546, 5.384], [5.471, 4.987, 5.435], [0.204, 5.222, 5.203], [9.85, 6.064, 7.522], [5.194, 7.47, 9.157], [6.491, 1.54, 9.431], [2.058, 10.15, 9.697], [6.724, 6.075, 7.496], [6.093, 6.173, 8.986], [10.373, 4.545, 9.766], [3.809, 3.854, 10.214], [0.456, 4.482, 11.3], [9.876, 7.841, 5.557], [8.093, 5.905, 5.394], [7.336, 8.74, 12.315], [2.8, 4.302, 5.323], [1.184, 4.244, 7.396], [7.85, 5.884, 11.56], [5.602, 0.244, 9.704], [1.526, 6.389, 8.953], [2.226, 2.117, 9.022], [5.775, 1.659, 15.594], [4.861, 4.113, 8.978], [5.036, 6.11, 18.26], [3.598, 0.368, 7.608], [8.024, 10.09, 8.352], [1.581, 7.088, 10.406], [6.716, 6.194, 12.699], [4.524, 2.376, 5.918], [1.084, 0.961, 5.687], [5.212, 10.276, 5.602], [9.383, 9.387, 5.798], [5.737, 3.006, 14.595], [8.963, 1.913, 12.401], [9.6, 3.118, 15.494], [1.238, 4.073, 5.784], [2.177, 0.593, 8.397], [4.113, 4.438, 7.576], [10.332, 4.294, 12.772], [6.049, 7.687, 5.588], [3.087, 7.442, 10.875], [2.629, 0.649, 5.206], [8.158, 9.442, 9.826], [9.635, 1.597, 16.069], [6.734, 9.429, 7.588], [9.28, 9.691, 7.404], [1.032, 0.646, 7.274], [6.889, 2.089, 10.874], [1.5, 3.231, 11.34], [0.576, 8.257, 10.74], [10.432, 10.447, 5.105], [4.257, 4.004, 6.018], [6.726, 2.952, 13.359], [7.993, 4.288, 11.476], [2.104, 0.096, 11.286], [0.658, 0.437, 11.903], [0.467, 5.274, 8.416], [3.344, 8.071, 12.333], [9.18, 6.698, 11.906], [2.916, 9.617, 12.269], [6.55, 6.152, 5.901], [5.263, 9.73, 22.748], [7.729, 8.311, 21.405], [2.713, 9.854, 22.861], [9.201, 6.757, 15.162], [3.039, 1.251, 17.243], [-0.153, 1.49, 20.795], [1.704, 2.932, 17.281], [10.236, 9.882, 22.904], [9.565, 1.307, 22.551], [0.289, 1.314, 17.314], [-0.068, 8.01, 20.806], [0.989, 5.398, 15.183], [9.332, 4.645, 22.418], [8.368, 2.723, 19.144], [6.08, 4.184, 15.662], [2.696, 6.399, 19.291], [3.134, 9.852, 18.93], [-0.067, 4.765, 20.708], [2.824, 6.512, 22.789], [7.753, 4.459, 21.234], [4.298, 1.072, 18.945], [0.328, 2.97, 22.698], [8.198, 6.337, 22.879], [6.484, 9.916, 21.178], [2.13, 9.928, 15.529], [7.758, 9.947, 14.896], [9.812, 6.381, 17.964], [1.606, 9.936, 17.5], [5.293, 1.255, 20.942], [3.925, 7.889, 18.708], [3.968, 8.194, 22.299], [1.658, 2.966, 21.172], [6.248, 9.71, 16.066], [2.481, 8.221, 20.885], [1.369, 9.917, 21.255], [4.963, 8.087, 12.432], [4.02, 1.007, 22.552], [9.397, 0.945, 18.939], [2.414, 8.068, 17.246], [9.39, 7.986, 22.456], [0.138, 6.397, 22.76], [2.424, 2.921, 19.233], [2.558, 4.759, 20.944], [7.595, 8.24, 17.049], [5.546, 1.698, 23.56], [3.842, 4.688, 18.972], [10.161, 9.106, 17.175], [8.415, 2.917, 23.26], [6.694, 6.286, 21.361], [8.942, 4.735, 19.098], [7.804, 0.827, 21.83], [0.632, 10.211, 19.362], [4.087, 4.894, 22.453], [3.413, 8.238, 15.481], [8.298, 9.924, 19.408], [5.114, 4.969, 20.75], [5.133, 8.085, 20.606], [3.244, 2.971, 22.622], [7.919, 4.728, 17.332], [4.16, 6.349, 15.433], [0.082, 4.018, 17.873], [5.316, 6.723, 22.735], [2.498, 1.103, 21.03], [1.451, 6.421, 21.19], [9.814, 5.172, 16.251], [7.878, 6.502, 19.624], [5.776, 4.25, 23.24], [4.168, 3.009, 14.129], [9.312, 8.894, 15.305], [3.09, 4.334, 17.079], [8.834, 8.069, 18.549], [6.605, 2.764, 22.32], [10.073, 0.592, 14.909], [5.853, 0.513, 17.75], [6.808, 2.797, 17.364], [4.931, 8.336, 16.96], [1.82, 2.609, 15.236], [6.097, 8.906, 10.423], [3.495, 1.155, 15.096], [10.237, 8.62, 13.604], [6.345, 7.769, 14.764], [2.992, 4.684, 14.987], [5.071, 2.98, 18.623], [3.131, 1.395, 11.368], [8.362, 1.224, 17.012], [9.468, 9.192, 11.684], [4.61, 9.801, 14.897], [5.58, 9.838, 19.311], [0.217, 2.129, 13.384], [0.231, 6.546, 13.455], [2.574, 7.405, 13.602], [6.107, 6.301, 16.387]]}, "run_times": ["melt and quench of 2 cells with the learned potential PET-MAD, 64 runs (164 atoms): 2,050 to 5,884 s each on 4 vCPUs (AMD EPYC, Intel Xeon).", "r²SCAN relaxation in VASP, 128 runs (164 atoms): 921 to 14,231 s each on 16 vCPUs (AMD EPYC, Intel Xeon).", "HSE06 single point in VASP, 4 runs (164 atoms): 1,206 to 1,840 s each on 16 vCPUs (AMD EPYC)."]}